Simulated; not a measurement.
{"property": "how strain changes a hop's barrier", "host": "α-Al2O3", "formula": "Al2O3", "defect": "Cl on a site of O paired with a vacancy of O", "symbol": "Cl_O–v_O", "method": "Plane-wave PAW DFT, in a supercell of 190 sites with one k-point away from Γ, Gaussian smearing of 0.01 eV and no symmetry, at 0 K and without vibrations, dispersion or spin–orbit coupling. The starts are the lowest form and the highest saddle of the lowest path for long-range travel that a search with elastic bands had found in r²SCAN, without strain and with an older build. That path keeps the vacancy within 4.0 Å of the guest. r²SCAN relaxed the atoms to 0.005 eV/Å without strain, and to 0.01 at each strain of the series. The saddle, to twice those forces, came from a minimum-mode search that tested its curvature and order once but not its ends, and was mostly followed by relaxations across that mode and our own Newton steps along it. HSE06 and PBEsol each moved the atoms again, without strain. Each method has its own lattice and elastic constants, and its cutoff's middle is 570 eV in r²SCAN, 510 eV in HSE06 and 510 eV in PBEsol. Each relaxed cell was searched for lower electronic states. A strained one starts from the unstrained structure and magnetic order, so another form may come lower under strain. Dipoles come from the stress less the perfect supercell's, averaged over the defect's own symmetry. Charged formation energies have Kumagai and Oba's correction, with r²SCAN's static permittivity and its slope in the strain. Their dipoles take the band edge's own slope, in place of the program's estimated offset. A barrier is a plain difference of energies.", "known_error": "This kind missed its check against measurements. The main methods missed five measured migration volumes, all small, by 93% of their mean size on average. Only one was in a host with a gap, germanium, where r²SCAN has the right sign but over twice the size. No saddle's anisotropy was checked. A migration volume can depend on the supercell's size, mostly in oxides and Ge. In r²SCAN a larger supercell changed 13 of 77 migration volumes by over 10% and 0.5 Å³, with a median of 19% among those. Ten of them were among the 32 in oxides, and two among the five in Ge.", "definitions": "Strain and stress are positive in tension. The conventional cell's a lies along x and its b in the plane of x and y, and tensors are listed as xx, yy, zz, yz, xz and xy. The elastic dipole is minus the formation energy's slope in the strain, with the atoms' chemical potentials fixed. The relaxation volume is that energy's slope in the pressure, where 1 Å³ is 6.24 meV/GPa. It's the crystal's change of volume at a fixed number of sites. An atom's listed neighbours are only its nearest, and may leave out bonds that are over about a tenth longer. So these volumes and the series leave out the new site that a vacancy's atom may take elsewhere, which its formation volume and enthalpy would include. A charged defect's values depend on where its electrons go, and have the Fermi level tied to the valence band's top unless they name the conduction band. Where a strain splits either edge, dipoles and slopes take its mean. The barrier is the saddle's energy over the lowest form's, which needn't lie beside it, and leaves out the defect's formation. The migration dipole is the saddle's less the mean over the lowest form's orientations, and a positive migration volume means that pressure raises the barrier. Under biaxial strain the crystal is a film on the named plane with a free face, and under uniaxial stress a bar along the named direction with free sides, both by linear elasticity. Slopes are for the printed orientation under each equivalent plane or direction. The series takes at each sign the one that lowers the energy most, as if the defect could turn, and does so for the form and the saddle separately, so it gives the easiest copy of this hop, which needn't be enough for long-range travel. The barrier's slopes hold only while a strain splits the lowest form's orientations by less than kT.", "notes": ["Another saddle on the path lay within 0.15 eV of this one, and could become the highest under strain.", "Another form lay within 0.15 eV of the lowest, and could fall below it under strain.", "This charge needn't be the stable one at a given Fermi level."], "host_crystal": {"space_group": "R-3c", "a_b_c_Å": {"r²SCAN": [4.759, 4.759, 12.996], "HSE06": [4.753, 4.753, 12.98], "PBEsol": [4.774, 4.774, 13.014]}, "volume_per_atom_Å3": {"r²SCAN": 8.5, "HSE06": 8.46, "PBEsol": 8.56}, "bulk_modulus_GPa": {"r²SCAN": 255, "HSE06": 258, "PBEsol": 242}, "elastic_constants_in_r²SCAN_GPa": {"C11": 499, "C12": 162, "C13": 119, "C14": 22, "C24": -22, "C33": 503, "C44": 150, "C56": 22, "C66": 168}, "band_gap_eV": {"r²SCAN": 7.15, "HSE06": 8.17, "PBEsol": 6.04}, "gap_under_pressure_meV_per_GPa": {"r²SCAN": 49.6, "HSE06": 51.3, "PBEsol": 49.4}}, "lowest_form": {"charge": 3, "net_spin_μB": 0, "structure_in_r²SCAN": {"point_group_within_0.1_Å": "1", "in_words": "One Cl has 3 Al at 2.16 to 2.23 Å and 1 O at 2.55 Å, and lies 0.30 Å from a site of O, which in the perfect crystal has 4 neighbours at a mean 1.91 Å. One Al lies between the sites, with 3 O at 1.79 to 1.83 Å, 3 O at 2.04 to 2.10 Å and 1 Al at 2.54 Å. A site of O, which in the perfect crystal has 4 neighbours at a mean 1.91 Å, is empty, with 3 Al at 2.13 to 2.23 Å from its middle. A site of Al, which in the perfect crystal has 6 neighbours at a mean 1.91 Å, is empty, with 1 Cl at 1.72 Å, 3 O at 1.84 to 1.98 Å and 1 O at 2.18 Å from its middle. The host's other largest moves are Al by 0.33 Å and Al by 0.31 Å.", "nearest_atoms_Å": ["Al -0.25 0.28 1.75", "Cl -0.73 -0.87 -0.92", "O 0.54 1.74 1.07", "O -1.97 0.19 1.18", "O 0.74 -1.15 1.19", "O -1.04 1.57 3.13", "O -0.93 -1.07 3.16", "O 1.30 0.36 3.17", "Al 2.26 -1.27 -0.07", "Al -0.14 -2.62 -2.03", "Al 2.30 1.88 -2.07", "O -0.94 1.64 -1.32", "Al -2.79 -1.06 -0.11", "Al -0.33 0.47 -2.66", "Al -0.24 0.30 4.29"]}, "Bader_charges_and_volumes_in_r²SCAN": "Cl -0.90 e and 19.1 Å³; Al +2.59 e and 3.2 Å³; the perfect host's Al +2.60 e and 3.1 Å³; the perfect host's O -1.73 e and 12.1 Å³", "elastic_dipole_eV": {"r²SCAN": [16.0, 16.8, 50.9, -7.5, -2.4, -2.8], "HSE06": [15.8, 16.6, 50.5, -7.7, -2.3, -2.8], "PBEsol": [15.2, 15.6, 48.7, -6.8, -2.2, -2.5]}, "relaxation_volume_Å3": {"r²SCAN": 18.0, "HSE06": 17.7, "PBEsol": 18.1}, "relaxation_volume_with_the_Fermi_level_at_the_conduction_band_Å3": {"r²SCAN": 41.8, "HSE06": 42.3, "PBEsol": 41.8}}, "saddle": {"charge": 3, "net_spin_μB": 0, "structure_in_r²SCAN": {"point_group_within_0.1_Å": "1", "in_words": "One Cl has 4 Al at 2.11 to 2.37 Å and 1 O at 2.48 Å, and lies 0.20 Å from a site of O, which in the perfect crystal has 4 neighbours at a mean 1.91 Å. One O lies between the sites, with 2 Al at 1.68 to 1.69 Å. A site of O, which in the perfect crystal has 4 neighbours at a mean 1.91 Å, is empty, with 4 Al at 2.09 to 2.15 Å from its middle. A site of O, which in the perfect crystal has 4 neighbours at a mean 1.91 Å, is empty, with 4 Al at 2.07 to 2.22 Å from its middle. The host's other largest moves are Al by 0.38 Å, Al by 0.36 Å, Al by 0.33 Å and Al by 0.31 Å.", "nearest_atoms_Å": ["Cl 1.23 1.08 0.87", "O -0.45 -0.33 -0.28", "Al -0.34 -1.99 -0.05", "Al -0.57 1.31 -0.66", "Al 2.19 -0.34 -2.33", "Al -3.00 -0.40 1.74", "Al 2.19 2.63 -0.19", "Al 2.16 -0.62 1.76", "Al -0.48 -1.86 -2.81", "Al -0.44 1.08 2.41"]}, "Bader_charges_and_volumes_in_r²SCAN": "Cl -0.94 e and 16.8 Å³; O -1.68 e and 15.4 Å³", "elastic_dipole_eV": {"r²SCAN": [30.3, 29.9, 46.3, -2.9, 0.5, 0.7], "HSE06": [30.1, 29.6, 45.8, -2.8, 0.2, 0.7], "PBEsol": [27.9, 28.5, 44.4, -3.0, 0.3, 0.8]}, "relaxation_volume_Å3": {"r²SCAN": 22.5, "HSE06": 22.1, "PBEsol": 22.5}, "relaxation_volume_with_the_Fermi_level_at_the_conduction_band_Å3": {"r²SCAN": 46.4, "HSE06": 46.8, "PBEsol": 46.3}}, "hop": {"largest_moves_between_its_ends": "O by (-1.4, 0.2, 2.1) Å", "barrier_eV": {"r²SCAN": 2.21, "HSE06": 2.25, "PBEsol": 2.14}, "migration_dipole_eV": {"r²SCAN": [13.8, 13.4, -4.6, -2.9, 0.5, 0.7], "HSE06": [13.9, 13.3, -4.7, -2.8, 0.2, 0.7], "PBEsol": [12.4, 13.1, -4.4, -3.0, 0.3, 0.8]}, "migration_volume_Å3": {"r²SCAN": 4.5, "HSE06": 4.4, "PBEsol": 4.4}, "slopes_of_the_barrier": {"meV_per_%_of_biaxial_strain": {"(0 0 1)": {"r²SCAN": -294, "HSE06": -294, "PBEsol": -277}}, "meV_per_%_of_strain_under_uniaxial_stress": {"[1 0 0]": {"r²SCAN": -112, "HSE06": -112, "PBEsol": -99}, "[0 1 0]": {"r²SCAN": -92, "HSE06": -91, "PBEsol": -88}, "[1 1 0]": {"r²SCAN": -107, "HSE06": -107, "PBEsol": -106}}}, "classical_rates_with_an_assumed_prefactor_of_1e13_per_s": {"at_400_°C": {"log10_of_hops_per_s": {"r²SCAN": -3.5, "HSE06": -3.8, "PBEsol": -3.0}, "factor_at_1_GPa_of_pressure": {"r²SCAN": 0.62, "HSE06": 0.62, "PBEsol": 0.62}, "range_of_the_methods_in_decades": 0.8}, "at_1000_°C": {"log10_of_hops_per_s": {"r²SCAN": 4.3, "HSE06": 4.1, "PBEsol": 4.5}, "factor_at_1_GPa_of_pressure": {"r²SCAN": 0.78, "HSE06": 0.78, "PBEsol": 0.78}, "range_of_the_methods_in_decades": 0.4}}}, "agreement_of_the_methods": "Each of the defect's volumes and slopes has 3 methods. Of the 9 that aren't close to zero, they agree on every sign, and their range is a median 2% of the largest size.", "series_in_r²SCAN": {"hydrostatic_pressure": {"volume_change_%": [-1.5, 0.0, 1.5], "pressure_GPa": [3.96, 0.0, -3.71], "lowest_form": {"mean_distance_from_Cl_to_its_3_nearest_Al_Å": [2.192, 2.204, 2.216], "mean_distance_from_an_empty_site_of_O_to_its_neighbours_less_any_that_has_left_its_site_Å": [2.156, 2.174, 2.193]}, "saddle": {"mean_distance_from_Cl_to_its_3_nearest_Al_Å": [2.158, 2.17, 2.183], "mean_distance_from_an_empty_site_of_O_to_its_neighbours_less_any_that_has_left_its_site_Å": [2.124, 2.138, 2.151]}, "barrier_eV": [2.316, 2.206, 2.102]}, "biaxial_strain_on_(0 0 1)": {"strain_%": [-2.0, -1.0, 0.0, 1.0, 2.0], "stress_GPa": [-12.97, -6.27, 0.0, 5.85, 11.31], "volume_change_per_unit_strain": 1.53, "lowest_form": {"mean_distance_from_Cl_to_its_3_nearest_Al_Å": [2.187, 2.195, 2.204, 2.213, 2.224], "mean_distance_from_an_empty_site_of_O_to_its_neighbours_less_any_that_has_left_its_site_Å": [2.137, 2.156, 2.174, 2.193, 2.212]}, "saddle": {"mean_distance_from_Cl_to_its_3_nearest_Al_Å": [2.143, 2.156, 2.17, 2.185, 2.2], "mean_distance_from_an_empty_site_of_O_to_its_neighbours_less_any_that_has_left_its_site_Å": [2.112, 2.125, 2.138, 2.15, 2.163]}, "barrier_eV": [2.824, 2.507, 2.206, 1.92, 1.647]}, "uniaxial_stress_along_[1 0 0]_unless_another_is_named": {"strain_%": [-1.0, 0.0, 1.0], "stress_GPa": [-4.31, 0.0, 4.23], "volume_change_per_unit_strain": 0.54, "lowest_form": {"direction": ["[1 1 0]", null, "[0 1 0]"], "mean_distance_from_Cl_to_its_3_nearest_Al_Å": [2.203, 2.204, 2.208], "mean_distance_from_an_empty_site_of_O_to_its_neighbours_less_any_that_has_left_its_site_Å": [2.171, 2.174, 2.184]}, "saddle": {"direction": ["[0 1 0]", null, "[1 0 0]"], "mean_distance_from_Cl_to_its_3_nearest_Al_Å": [2.168, 2.17, 2.176], "mean_distance_from_an_empty_site_of_O_to_its_neighbours_less_any_that_has_left_its_site_Å": [2.134, 2.138, 2.141]}, "barrier_eV": [2.335, 2.206, 2.112]}}, "run_times": ["r²SCAN relaxation and search for lower states of the perfect supercell, in the DFT code (190 atoms): 118 s on 8 vCPUs (AMD EPYC).", "r²SCAN relaxation and search for lower states, in the DFT code (189 atoms): 99 s on 8 vCPUs (AMD EPYC).", "r²SCAN relaxations and searches for lower states under strain of the perfect supercell, in the DFT code, 5 runs (190 atoms): 191 to 291 s each on 8 vCPUs (AMD EPYC).", "r²SCAN relaxations and searches for lower states under strain, in the DFT code (189 atoms): 783 s on 8 vCPUs (AMD EPYC).", "r²SCAN saddle search and search for lower states, in the DFT code (189 atoms): 412 s on 8 vCPUs (AMD EPYC).", "r²SCAN saddle searches and searches for lower states under strain, in the DFT code (189 atoms): 604 s on 8 vCPUs (AMD EPYC).", "HSE06 relaxation and search for lower states of the perfect supercell, in the DFT code (190 atoms): 35 s on one H200.", "HSE06 relaxation and search for lower states, in the DFT code (189 atoms): 29 s on one H100.", "HSE06 saddle search and search for lower states, in the DFT code (189 atoms): 38 s on one H100.", "PBEsol relaxation and search for lower states of the perfect supercell, in the DFT code (190 atoms): 55 s on 8 vCPUs (AMD EPYC).", "PBEsol relaxation and search for lower states, in the DFT code (189 atoms): 54 s on 8 vCPUs (AMD EPYC).", "PBEsol saddle search and search for lower states, in the DFT code (189 atoms): 104 s on 8 vCPUs (AMD EPYC)."]}